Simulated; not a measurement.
{"formula": "BiAlO3", "space_group": "R3m", "property": "refractive index and optical absorption", "method": {"name": "r²SCAN with spin–orbit coupling, by independent particles, with the shift that would give HSE06's gap without the coupling, and without excitons, local fields or phonons", "program": "dft", "known_error": "In our tests it missed 15 measured gaps of compounds of Tl, Pb or Bi by 0.4 eV on average, mostly too low, and eight refractive indices were 4% too high."}, "notes": ["Each transition is smeared by 0.1 eV, which limits how well an onset is placed.", "The remaining notes are on the crystal's structure and ground state.", "A measured crystal that otherwise matches it is reported with a distortion to a lower symmetry, which the calculated one lacks.", "The measured crystal that matches it was made under high pressure, and may be only metastable at normal pressure.", "With spin–orbit coupling a gap in r²SCAN is usually too narrow, so it needn't be nearer the real one than the gap without."], "caution": "The crystal's structure or ground state is in some doubt; see the notes after the results.", "structure": {"cell": {"a": 5.375, "c": 6.728}, "sites": [["Bi", "3a", 0, 0, 0], ["Al", "3a", 0, 0, 0.4416], ["O", "9b", 0.161, 0.839, 0.2483]], "relaxed_in": "r²SCAN", "starting_structure": "a calculated one from the Open Quantum Materials Database"}, "values": {"refractive_index_at_long_wavelengths": 2.26, "electronic_permittivity": 5.11, "refractive_index_at_589_nm": 2.36, "refractive_index_at_589_nm_by_polarisation": {"across c": 2.39, "along c": 2.29}, "birefringence_at_long_wavelengths": 0.069, "birefringence_at_589_nm": 0.097, "abbe_number": 18, "onset_of_direct_absorption_at_1_per_μm_eV": 3.78, "onset_above_band_gap_eV": 0.09, "onset_of_direct_absorption_at_10_per_μm_eV": 4.11, "direct_absorption_at_589_nm_per_μm": 0, "efficiency_of_an_ideal_solar_cell_0.5_μm_thick_by_direct_absorption_percent": 0.3}, "ground_state": {"method": "r²SCAN", "program": "dft", "energy_above_hull_meV_per_atom": 57, "magnetic_order": "none"}, "notes_on_the_results": {"notes": ["Every transition is moved up by 0.61 eV, which without the coupling would make the least direct gap 4.16 eV, as in HSE06. The coupling narrows r²SCAN's least direct gap by 0.38 eV, to 3.17 eV, which the shift makes 3.78 eV. It narrows r²SCAN's band gap by 0.36 eV, and the same change turns the 4.04 eV in HSE06 into 3.69 eV.", "Up to 11 eV, the mean ε₂, smoothed, has peaks of 8.5 at 5.5 eV and 6.4 at 8.1 eV.", "Without the coupling, by the same functional and shift, absorption would reach 1 per μm at 4.16 eV, which is 0.12 eV above its band gap of 4.04 eV; the index at 589 nm would be 2.34; the Abbe number would be 24.0; a film's efficiency would be 0.0%.", "The remaining notes are on the crystal's structure and ground state.", "The crystal's relaxation began in space group Cm with 5 atoms in the primitive cell, and ended within 0.03 Å of the higher symmetry of space group R3m.", "Another structure of this formula, one built by analogy with a form of BiGaO₃, in space group Pcca, lies 10 meV per atom below the crystal.", "Without spin–orbit coupling, a wide gap in r²SCAN of an oxide of Bi is typically within about 10% of the measured edge of absorption."]}, "run_times": {"this_property": ["r²SCAN single point, 2 runs (5 atoms): 4 s (144 k-points) and 9 s (700 k-points) on 4 vCPUs (AMD EPYC).", "HSE06 single point with band energies (5 atoms, 108 k-points, bands at 4 k-points): 7 s on 16 vCPUs (AMD EPYC).", "r²SCAN+SOC single point with band energies (5 atoms, 144 k-points, with a search for the band edges over many further k-points): 7 s on 16 vCPUs (AMD EPYC).", "r²SCAN+SOC single point with independent-particle optics (5 atoms, 405 k-points, 25,920-point k-mesh for the optics, 28 empty bands): 11 min on 16 vCPUs (AMD EPYC).", "r²SCAN single point with independent-particle optics (5 atoms, 405 k-points, 25,920-point k-mesh for the optics, 14 empty bands): 2.2 min on 16 vCPUs (AMD EPYC).", "r²SCAN single point with independent-particle optics (5 atoms, 288 k-points, 14 empty bands): 80 s on 4 vCPUs (AMD EPYC).", "Together these used 3.7 vCPU-hours."]}}